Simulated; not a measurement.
{"formula": "C12H28O4P2Se4", "space_group": "P-1", "property": "relaxed structure and formation energy", "method": {"name": "r²SCAN+rVV10", "program": "dft", "known_error": "On molecular and organic crystals with hydrogen in our tests, none with a Hubbard U, it put 14 formation energies 0.1 eV per atom below their measured enthalpies, and made volumes 5% too small, on average. Its competing phases and elements may have used any of our builds. Put on one zero, their energies agreed within 0.13 meV per atom in nine of ten, but about one magnetic run in fifty ended in another state."}, "notes": ["The hull is built from a list of measured and predicted phases of these elements, in the same method. Most of those were relaxed by a learned potential and then loosely by DFT, which in a few left the potential's cell as it was.", "The formation energy leaves out zero-point energy, which matters with so much hydrogen.", "The cohesive energy is relative to free atoms, and not to free molecules.", "An organic compound can lie far above the hull and still keep, since its bonds change only over high barriers.", "The groups are judged by their atoms' distances, and leave out bonds to metals.", "A label such as C1 counts that element's sites, in the structure's order.", "Our list of phases has no other structure of this formula, so none was compared.", "In a crystal of molecules, the gap in r²SCAN+rVV10 was typically 35 to 45% narrower than by G₀W₀ in our tests."], "structure": {"cell": {"a": 8.213, "b": 8.388, "c": 8.487, "alpha": 98.19, "beta": 112.22, "gamma": 93.13}, "sites": [["C", "2i", 0.1198, 0.0203, 0.3782], ["C", "2i", 0.1239, 0.4297, 0.8197], ["C", "2i", 0.2175, 0.6213, 0.6558], ["C", "2i", 0.2447, 0.217, 0.2413], ["C", "2i", 0.2481, 0.0528, 0.2946], ["C", "2i", 0.2423, 0.5782, 0.8295], ["H", "2i", -0.015, 0.0319, 0.2912], ["H", "2i", -0.0154, 0.4454, 0.7531], ["H", "2i", 0.0812, 0.6453, 0.5888], ["H", "2i", 0.1136, 0.2271, 0.1464], ["H", "2i", 0.1251, 0.8991, 0.4113], ["H", "2i", 0.1552, 0.1088, 0.4969], ["H", "2i", 0.1452, 0.4059, 0.9486], ["H", "2i", 0.1542, 0.3245, 0.7483], ["H", "2i", 0.245, 0.5204, 0.5767], ["H", "2i", 0.2746, 0.3113, 0.3543], ["H", "2i", 0.3069, 0.7281, 0.6694], ["H", "2i", 0.3431, 0.2375, 0.1865], ["H", "2i", 0.3824, 0.0365, 0.3795], ["H", "2i", 0.3815, 0.5651, 0.9021], ["P", "2i", 0.3187, 0.8, 0.1142], ["O", "2i", 0.1948, 0.9308, 0.1352], ["O", "2i", 0.1952, 0.7172, 0.9241], ["Se", "2i", 0.4133, 0.6564, 0.3032], ["Se", "2i", 0.4349, 0.0783, 0.8872]], "relaxed_in": "r²SCAN+rVV10", "before_relaxation": {"source": "a measured one from the Crystallography Open Database", "space_group": "P-1", "cell": {"a": 8.38, "b": 8.531, "c": 8.558, "alpha": 98.67, "beta": 111.85, "gamma": 93.46}, "sites": [["C", "2i", 0.1185, 0.0168, 0.3666], ["C", "2i", 0.1341, 0.4376, 0.8246], ["C", "2i", 0.2312, 0.6195, 0.6609], ["C", "2i", 0.2402, 0.2174, 0.2393], ["C", "2i", 0.2473, 0.0548, 0.2891], ["C", "2i", 0.252, 0.5823, 0.8347], ["H", "2i", 0.0009, 0.0186, 0.2836], ["H", "2i", 0.0131, 0.455, 0.7674], ["H", "2i", 0.1118, 0.6394, 0.6003], ["H", "2i", 0.1249, 0.222, 0.1533], ["H", "2i", 0.1295, 0.9104, 0.3966], ["H", "2i", 0.1414, 0.0966, 0.4701], ["H", "2i", 0.1544, 0.4196, 0.9405], ["H", "2i", 0.158, 0.3438, 0.7592], ["H", "2i", 0.2575, 0.5286, 0.5938], ["H", "2i", 0.2633, 0.2998, 0.3408], ["H", "2i", 0.3111, 0.7147, 0.6764], ["H", "2i", 0.3278, 0.236, 0.1915], ["H", "2i", 0.3671, 0.0464, 0.3702], ["H", "2i", 0.3753, 0.5681, 0.8998], ["P", "2i", 0.3217, 0.8061, 0.1124], ["O", "2i", 0.2007, 0.9351, 0.1291], ["O", "2i", 0.2052, 0.7225, 0.9242], ["Se", "2i", 0.4078, 0.6683, 0.3005], ["Se", "2i", 0.436, 0.0731, 0.8879]]}}, "values": {"formation_energy_eV_per_atom": -0.349, "energy_above_hull_meV_per_atom": 81, "cohesive_energy_eV_per_atom": 4.09, "band_gap_eV": 2.57, "gap_is_direct": true, "least_direct_gap_eV": 2.57, "density_g_per_cm3": 1.92, "volume_Å3_per_atom": 10.64, "magnetic_order": "none", "covalent_groups_of_non_metals_per_formula_unit": {"C12H28O4P2Se4": 1}, "dimensions_of_bonding": 0, "is_polar": false, "nearest_neighbours_Å": {"C–H": 1.09, "C–O": 1.47, "P–O": 1.57, "P–Se": 2.08}, "neighbours": {"C1, C2, C3 and C4": "3 H at 1.09 Å and 1 C at 1.51 Å", "C5 and C6": "1 H at 1.09 Å, 1 O at 1.47 to 1.48 Å and 2 C at 1.51 Å", "H1, H2, H3, H4, H5, H6, H7, H8, H9, H10, H11, H12, H13 and H14": "1 C at 1.09 Å", "P": "2 O at 1.57 and 1.58 Å (96° apart) and 2 Se at 2.08 and 2.22 Å", "O1 and O2": "1 C at 1.47 to 1.48 Å and 1 P at 1.57 to 1.58 Å (C–O–P 121 to 122°)", "Se1": "1 P at 2.08 Å", "Se2": "1 P at 2.22 Å and 1 Se at 2.42 Å (P–Se–Se 99°)"}, "lowest_mixture_of_other_formulas": [{"formula": "CH4", "space_group": "I-43m", "share_of_atoms": 0.533, "formation_energy_eV_per_atom": -0.258, "structure_is_from": "the Materials Project"}, {"formula": "CH5PO3", "space_group": "P2_1/c", "share_of_atoms": 0.267, "formation_energy_eV_per_atom": -1.091, "structure_is_from": "the Materials Project"}, {"formula": "C", "share_of_atoms": 0.107}, {"formula": "P2Se7", "space_group": "P-1", "share_of_atoms": 0.06, "formation_energy_eV_per_atom": -0.041, "structure_is_by_analogy": true}, {"formula": "Se", "share_of_atoms": 0.033}], "energy_above_that_mixture_meV_per_atom": 81}, "measured": ["Measured at 153 K: a = 8.380 Å, b = 8.531 Å, c = 8.558 Å, α = 98.67°, β = 111.85° and γ = 93.46° (Acta Crystallographica C, 2000; COD 2010902). The relaxed volume is 4.5% smaller. In the measured cell, the relaxed fractional coordinates put every atom but H within 0.12 Å of its measured place, and every H within 0.25 Å. A measured place of H is often rough, above all where it was found with X-rays, which hardly see H and put it too near the atom that it is bonded to."], "notes_on_the_results": {"notes": ["DFT reaches this structure both by itself and after a learned potential has taken the relaxation's first steps. No distortion of lower symmetry was looked for, except any that an order of spins or orbitals brings, so the crystal may be unstable against one.", "The strongest bonds, judged by their lengths, form separate C₁₂H₂₈P₂O₄Se₄ groups, and the shortest contact between those is H–H at 2.41 Å. Between atoms other than H it is C–C at 3.39 Å.", "The formation energy is relative to graphite, H₂ molecules, black P (measured enthalpies usually start from red P or else from white P, which lies higher), O₂ molecules and trigonal Se.", "No moments survive from a start with parallel spins.", "The band gap is direct, at Γ. The conduction bands are as low at a point near k = (0.08, −0.12, 0.24), to within 0.01 eV. Here k is in the reciprocal axes of the conventional cell."]}, "run_times": {"relaxation_and_ground_state": ["The learned potential PET-MAD, first guess at the structure, which DFT may not use (50 atoms): 20 s on 4 vCPUs (Intel Xeon).", "r²SCAN+rVV10 single point, 2 runs (50 atoms, 18 k-points, spin-polarised): 8 to 16 s each on 16 vCPUs (AMD EPYC).", "r²SCAN+rVV10 relaxation, 3 runs (50 atoms): from 23 s (18 k-points, 10 steps) to 31 s (96 k-points, 2 steps) on 16 vCPUs (AMD EPYC), summing to 85 s.", "r²SCAN+rVV10 single point with band energies, 3 runs (50 atoms, 3×3×3 k-mesh): from 9 s (bands at 15 k-points) to 28 s (bands at 106 k-points) on 16 vCPUs (AMD EPYC), summing to 51 s.", "Together these used 44 vCPU-minutes."]}}